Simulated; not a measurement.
{"formula": "Co2SiO4", "space_group": "Pnma", "property": "relaxed structure and ground state", "method": {"name": "PBE0", "program": "dft", "in_general": "The crystal is relaxed with density functional theory in a plane-wave PAW code, using PBE0, a hybrid functional with a quarter of exact exchange, with spin. DFT starts from a learned potential's guess (PET-MAD or PET-OMat) where that lies near the starting structure, and from the starting structure too where the guess goes far. A few collinear magnetic orders are tried wherever a moment survives, and the relaxation keeps the starting symmetry unless such an order lowers it. All this is at 0 K, for perfectly ordered crystals, without zero-point energy, spin–orbit coupling, a Hubbard U or long-range dispersion forces. Here r²SCAN relaxes each crystal first and searches its magnetic orders. PBE0 then relaxes it again on a coarser k-mesh, and its energy is corrected to the usual mesh by the change that r²SCAN shows between the two. In HSE06, where we tested it, that leaves an error of about 2 meV per atom in an insulator, and up to 20 in a metal. Where both functionals give a crystal no moments and a gap of over 0.15 eV, and r²SCAN shows that the coarser mesh displaces its structure, that is corrected in the same way.", "caveats": ["The hcp Co that was compared keeps the crystal's symmetry. In our tests in HSE06, a state of its d orbitals with lower symmetry lay up to 0.11 eV per atom below that, though still above fcc Co."]}, "notes": ["The hcp Co that was compared keeps the crystal's symmetry. In our tests in HSE06, a state of its d orbitals with lower symmetry lay up to 0.11 eV per atom below that, though still above fcc Co."], "structure": {"cell": {"a": 10.285, "b": 6.009, "c": 4.782}, "sites": [["Co", "4a", 0, 0, 0], ["Co", "4c", 0.2245, 0.25, 0.4927], ["Si", "4c", 0.406, 0.25, 0.9269], ["O", "4c", 0.0524, 0.25, 0.7151], ["O", "4c", 0.4077, 0.25, 0.2661], ["O", "8d", 0.1629, 0.5335, 0.2806]], "relaxed_in": "PBE0", "starting_structure": "a measured one from the Crystallography Open Database", "before_relaxation": {"space_group": "Pnma", "cell": {"a": 10.3, "b": 6.003, "c": 4.782}, "sites": [["Co", "4a", 0, 0, 0], ["Co", "4c", 0.2235, 0.25, 0.4914], ["Si", "4c", 0.4051, 0.25, 0.9282], ["O", "4c", 0.0513, 0.25, 0.7156], ["O", "4c", 0.408, 0.25, 0.2671], ["O", "8d", 0.1642, 0.5336, 0.2817]]}}, "values": {"volume_Å3_per_atom": 10.56, "density_g_per_cm3": 4.72, "formation_energy_eV_per_atom": -2.135, "band_gap_eV": 4.85, "least_direct_gap_eV": 4.99, "magnetic_order": "ferrimagnetic", "net_spin_moment_μB_per_formula_unit": 1.5, "largest_atomic_spin_moment_μB": 2.64}, "measured": ["Measured at 300 K: a = 10.300 Å, b = 6.003 Å and c = 4.782 Å (Sazonov et al., Acta Crystallographica B, 2008; COD 2104226). The relaxed volume is 0.1% smaller. In the measured cell, the relaxed fractional coordinates put every atom within 0.02 Å of its measured place."], "notes_on_the_results": {"notes": ["Relaxed Co₂SiO₄: space group Pnma, 28 atoms in the primitive cell, 10.56 Å³ per atom, 4.72 g/cm³", "Neighbours: Co1 has 6 O (4 at 2.10 and 2 at 2.16 Å) [CoO₆ octahedron, angles 74 to 106°]. Co2 has 6 O at 2.06 to 2.22 Å [CoO₆ octahedron, angles 72 to 110°]. Si has 4 O (1 at 1.62, 2 at 1.64 and 1 at 1.65 Å) [SiO₄ tetrahedron, angles 103 to 116°]. O1 has 1 Si at 1.65 Å and 3 Co (1 at 2.06 and 2 at 2.10 Å). O2 has 1 Si at 1.62 Å and 3 Co (2 at 2.10 and 1 at 2.17 Å). O3 has 1 Si at 1.64 Å and 3 Co (1 at 2.08, 1 at 2.16 and 1 at 2.22 Å). The shortest Co–Si distance is 2.71 Å, Co–Co 3.00 Å and Si–Si 3.64 Å.", "Formation energy: −2.135 eV per atom, from ferromagnetic fcc Co (space group Fm-3m; PBE0 puts this form 130 meV per atom lower than hcp Co), Si (space group Fd-3m) and O₂ molecules.", "Magnetism: ferrimagnetic, with a net moment of 1.50 μB per formula unit (μ₀M = 0.237 T). Spins are opposed in half of the Co1–Co1 pairs at 3.00 Å and in 1/4 of the Co1–Co2 pairs at 3.21 Å. The moments within atomic spheres, whose radii are about 0.4 of each atom's shortest bond and so grow with it, are Co1 2.63 and −2.63; Co2 ±2.64; O1 0.03; O2 0.09 and −0.02; O3 0.03 and −0.03 μB. r²SCAN searched the magnetic orders from 39 collinear starts, and its best with opposed spins was then relaxed in PBE0, as were parallel spins. In PBE0 it lies 6.5 meV per Co below them. In r²SCAN itself, the best order with opposed spins lies 10.0 meV per Co below parallel spins.", "This order strains the crystal by up to 0.3% and shifts atoms by up to 0.01 Å, which is averaged out in the structure above. Before that averaging, Co2 has 6 O at 2.07 to 2.23 Å.", "r²SCAN had relaxed the crystal to 10.44 Å³ per atom.", "Band gap (PBE0): 4.85 eV, from the top of the valence bands at Γ in the majority spin to the bottom of the conduction bands at Γ in the other. The least direct gap within one spin is 4.99 eV, at Γ. On this structure r²SCAN's gap is 1.25 eV, from the zone-boundary point k = (0, 0.5, 0) to Γ, and its least direct gap within one spin is 1.34 eV. Here k is in the reciprocal axes of the conventional cell."]}, "run_times": {"this_calculation": ["The learned potential PET-OMat, first guess at the structure, which DFT may not use (28 atoms): 12 s on 4 vCPUs (Intel Xeon).", "r²SCAN single point, 22 runs (28 atoms): from 16 s (24 k-points, light settings) to 62 s (24 k-points, spin-polarised, light settings) on 4 vCPUs, summing to 13 min.", "r²SCAN single point, 28 runs (spin-polarised): from 7 s (28 atoms, 24 k-points, light settings) to 92 s (56 atoms, 72 k-points) on 16 vCPUs, summing to 10 min.", "r²SCAN relaxation, 11 runs (spin-polarised): from 19 s (28 atoms, 64 k-points, 2 steps) to 2.4 min (28 atoms, 144 k-points, 2 steps) on 16 vCPUs, summing to 8.4 min.", "r²SCAN single point, 3 runs (28 atoms, 24 k-points, spin-polarised, light settings): 1.9 to 5.9 min each on 4 vCPUs (Intel Xeon), summing to 10 min.", "PBE0 single point, 2 runs (28 atoms, 16 k-points, spin-polarised): 60 to 68 s each on 16 vCPUs (AMD EPYC).", "PBEsol+U single point, 4 runs (28 atoms, spin-polarised): from 13 s (8 k-points) to 27 s (12 k-points) on 4 vCPUs, summing to 81 s.", "PBEsol+U search for the lowest filling of the orbitals, 2 runs (28 atoms, spin-polarised, light settings): 3.7 min (12 k-points) and 6.8 min (8 k-points) on 4 vCPUs (AMD EPYC).", "PBE0 single point, 2 runs (28 atoms, 16 k-points, spin-polarised): 7.3 to 9.2 min each on 16 vCPUs (AMD EPYC).", "PBE0 relaxation, 2 runs (28 atoms, 16 k-points, spin-polarised, 5 steps): 4.1 to 5.7 min each on 16 vCPUs (Intel Xeon).", "r²SCAN single point with band energies, 2 runs (28 atoms, 120 k-points, spin-polarised): 64 s (bands at 141 k-points) and 2.6 min (bands at 38 k-points) on 16 vCPUs.", "PBE0 single point with band energies (28 atoms, 24 k-points, bands at 3 k-points, spin-polarised): 3.5 min on 16 vCPUs (Intel Xeon).", "Together these used 17 vCPU-hours."]}}